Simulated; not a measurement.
{"formula": "InN", "space_group": "F-43m", "property": "dielectric response", "method": {"name": "r²SCAN perturbation theory, at 0 K", "program": "dft", "known_error": "In our tests against measurements, in r²SCAN, electronic permittivities were typically 5% off (81 crystals)."}, "notes": ["HSE06, or a U, can also open a gap in a crystal that is really a metal, and an insulator's response then doesn't apply to it."], "caution": "Some of these results are doubtful; see the notes after them.", "values": {"static_permittivity": null, "electronic_permittivity": null, "ionic_permittivity": null, "refractive_index": null, "principal_refractive_indices": null, "birefringence": null, "reflectance_below_the_gap": null, "electronic_polarisability_Å3_per_formula_unit": null, "static_permittivity_tensor": null, "electronic_permittivity_tensor": null, "born_charges_e": null, "infrared_active_frequencies_cm-1": null, "permittivity_that_each_adds": null, "other_optical_frequencies_cm-1": null, "highest_polar_longitudinal_frequency_cm-1": null}, "structure": {"cell": {"a": 4.999}, "sites": [["In", "4a", 0, 0, 0], ["N", "4c", 0.25, 0.25, 0.25]], "relaxed_in": "r²SCAN", "starting_structure": "a calculated one from the Open Quantum Materials Database"}, "ground_state": {"method": "r²SCAN", "program": "dft", "energy_above_hull_meV_per_atom": 13, "magnetic_order": "none"}, "notes_on_the_results": {"notes": ["No permittivity is given. In r²SCAN the crystal has no gap, so it screens a steady field completely.", "The crystal has no gap in r²SCAN, and a separate run found one of 0.47 eV in HSE06.", "The remaining notes are on the crystal's structure and ground state.", "The crystal lies 13 meV per atom above another structure of this formula, a measured one (COD 1010169) in space group P6_3mc.", "The ground state's bands, in r²SCAN, touch or overlap only slightly, and that functional can close a real gap."]}}